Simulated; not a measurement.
{"series": "Competing phases: rutile TiO₂ with 4 Sc for Ti and 4 M for Ti in 8 formula units, in the lowest arrangement found, stress-free", "what_changes": "M", "about": "These values are gathered from the members' own records, and the series may have further members that aren't given here. A pair of members is compared in the methods that have both. The methods disagree on it if two put it in opposite orders, each by more than any stated margin, and it's otherwise too close to tell if one is within that margin. Signs are counted likewise. A percentage is null where the mean size is within the margin. Agreement between methods doesn't show that they're right.", "quantities": [{"quantity": "the anatase phase's energy over the rutile one's, in meV per formula unit", "methods_and_checks": ["DFT in VASP at 0 K, in small ordered cells, from structures that the learned potential PET-MAD proposed. Each functional has its own relaxations, but for HSE06, which is on the r²SCAN+rVV10 structures. Of the checks against measurements that bear on such cells, r²SCAN+rVV10 passed none and missed 1, as the members' records say. A doped cell is one arrangement in one shape of cell, either of which can decide the sign of a change. Every method here puts undoped anatase, brookite and α-PbO₂-type TiO₂ below rutile, though all three are measured to lie above it."], "members": [{"member": "Sb", "note": "As the cell repeats, its added Sb and Sc atoms form an endless network of sites under 4.7 Å apart.", "r²SCAN+rVV10": 183.9, "PBEsol": 107.0, "LDA": 146.9, "HSE06": 89.9}, {"member": "Ta", "note": "As the cell repeats, its added Sc and Ta atoms form an endless network of sites under 4.7 Å apart.", "r²SCAN+rVV10": 43.3, "PBEsol": -26.6, "LDA": 5.9, "HSE06": -57.6}], "agreement": {"margin": 1.5, "all methods": {"on_each_member's_sign": {"agree": 1, "disagree": 1}, "on_each_pair's_order": {"agree": 1, "disagree": 0}}, "PBEsol against r²SCAN+rVV10": {"on_each_member's_sign": {"agree": 1, "disagree": 1}, "on_each_pair's_order": {"agree": 1, "disagree": 0}, "mean_difference": -73.4, "mean_absolute_difference_as_percent_of_the_mean_size": 64.6, "mean_absolute_difference_in_changes_between_members_as_percent_of_their_mean_size": 5.0}, "LDA against r²SCAN+rVV10": {"on_each_member's_sign": {"agree": 2, "disagree": 0}, "on_each_pair's_order": {"agree": 1, "disagree": 0}, "mean_difference": -37.2, "mean_absolute_difference_as_percent_of_the_mean_size": 32.7, "mean_absolute_difference_in_changes_between_members_as_percent_of_their_mean_size": 0.3}, "HSE06 against r²SCAN+rVV10": {"on_each_member's_sign": {"agree": 1, "disagree": 1}, "on_each_pair's_order": {"agree": 1, "disagree": 0}, "mean_difference": -97.5, "mean_absolute_difference_as_percent_of_the_mean_size": 85.8, "mean_absolute_difference_in_changes_between_members_as_percent_of_their_mean_size": 4.9}}}, {"quantity": "the α-PbO₂-type phase's energy over the rutile one's, in meV per formula unit", "methods_and_checks": ["DFT in VASP at 0 K, in small ordered cells, from structures that the learned potential PET-MAD proposed. Each functional has its own relaxations, but for HSE06, which is on the r²SCAN+rVV10 structures. Of the checks against measurements that bear on such cells, r²SCAN+rVV10 passed none and missed 1, as the members' records say. A doped cell is one arrangement in one shape of cell, either of which can decide the sign of a change. Every method here puts undoped anatase, brookite and α-PbO₂-type TiO₂ below rutile, though all three are measured to lie above it."], "members": [{"member": "Sb", "note": "As the cell repeats, its added Sb and Sc atoms form an endless network of sites under 4.7 Å apart.", "r²SCAN+rVV10": -18.0, "PBEsol": -9.8, "LDA": -15.4, "HSE06": -7.8}, {"member": "Ta", "note": "As the cell repeats, its added Sc and Ta atoms form an endless network of sites under 4.7 Å apart.", "r²SCAN+rVV10": -59.9, "PBEsol": -49.2, "LDA": -54.1, "HSE06": -51.1}], "agreement": {"margin": 1.5, "all methods": {"on_each_member's_sign": {"agree": 2, "disagree": 0}, "on_each_pair's_order": {"agree": 1, "disagree": 0}}, "PBEsol against r²SCAN+rVV10": {"on_each_member's_sign": {"agree": 2, "disagree": 0}, "on_each_pair's_order": {"agree": 1, "disagree": 0}, "mean_difference": 9.45, "mean_absolute_difference_as_percent_of_the_mean_size": 24.3, "mean_absolute_difference_in_changes_between_members_as_percent_of_their_mean_size": 6.0}, "LDA against r²SCAN+rVV10": {"on_each_member's_sign": {"agree": 2, "disagree": 0}, "on_each_pair's_order": {"agree": 1, "disagree": 0}, "mean_difference": 4.2, "mean_absolute_difference_as_percent_of_the_mean_size": 10.8, "mean_absolute_difference_in_changes_between_members_as_percent_of_their_mean_size": 7.6}, "HSE06 against r²SCAN+rVV10": {"on_each_member's_sign": {"agree": 2, "disagree": 0}, "on_each_pair's_order": {"agree": 1, "disagree": 0}, "mean_difference": 9.5, "mean_absolute_difference_as_percent_of_the_mean_size": 24.4, "mean_absolute_difference_in_changes_between_members_as_percent_of_their_mean_size": 3.3}}}]}